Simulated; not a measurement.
{"formula": "LiSr4Tm3Se8", "space_group": "R-3m", "property": "band gap", "method": {"name": "HSE06, without phonons or spin–orbit coupling", "program": "our DFT code", "known_error": "In our tests HSE06 closed several narrow gaps, of up to 0.3 eV, and an optical one of 0.75 eV. A zero can also be false where the real crystal has a lower symmetry."}, "notes": ["The calculation keeps the crystal's symmetry, so it could miss a gap that needs orbitals or charges to order, or atoms to pair.", "The remaining notes are on the crystal's structure and ground state.", "Tm is calculated as trivalent, with its 4f electrons held in the core, so their moment and levels are left out. Its PAW file is pslibrary's, regenerated with an added f projector that was set by agreement with VASP.", "Tm is really divalent in salts such as its diiodide, but is held trivalent here. This crystal's salt-forming anions can't take three electrons from each Tm, so it may really hold Tm²⁺, with another gap, volume and energy, or lie above a mixture that does."], "values": {"band_gap_eV": 0.0}, "structure": {"cell": {"a": 8.303, "c": 20.657}, "sites": [["Li", "3a", 0, 0, 0], ["Sr", "3b", 0, 0, 0.5], ["Sr", "9d", 0.5, 0, 0.5], ["Tm", "9e", 0.5, 0, 0], ["Se", "6c", 0, 0, 0.2581], ["Se", "18h", 0.1659, 0.8341, 0.5922]], "relaxed_in": "r²SCAN+rVV10", "starting_structure": "a calculated one from the Alexandria database"}, "ground_state": {"method": "r²SCAN+rVV10", "program": "our DFT code", "energy_above_hull_meV_per_atom": 38, "band_gap_eV": 0.0, "magnetic_order_without_4f_moments": "none"}, "notes_on_the_results": {"notes": ["The remaining notes are on the crystal's structure and ground state.", "The ground state's Fermi level lies about 0.9 eV above a gap of about 1.9 eV, with 2 electrons between them for every 16 atoms."]}, "run_times": {"this_property": ["Our DFT code, HSE06 single point with band energies (16 atoms, 50 k-points, bands at 6 k-points): 3.0 min on 16 vCPUs (AMD EPYC)."]}}